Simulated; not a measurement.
{"formula": "CsBiVCl6", "space_group": "P312", "property": "orbital make-up of the electronic states", "method": {"name": "r²SCAN+U+rVV10 (U = 1 eV on V), with Löwdin's projections of the states", "program": "our DFT code", "known_error": "In our tests on eleven compounds of Cr to Ni, VASP's U, which acts on other orbitals than our DFT code's, gave the d states 1 to 9 points more of the valence edge, in one made the lowest empty state another band's, and moved the d states' centre up by up to 0.4 eV and the anion's p down by up to 0.6 in the five where those were compared, while another choice of orbitals often changes a share by 10 to 60% of itself."}, "notes": ["Our DFT code projects the states on free atoms' orbitals, made orthogonal by Löwdin's method, and our own script averages over energy, so counts and shares are approximate.", "A shell's centre is the mean energy of the middle 80% of its filled states, over all its element's atoms, and its marks are the means around their 10% and 90% points. Its count includes its share of the bonds, so a formally empty shell has one too.", "Energies are from the valence-band top, and states are counted down to −17 eV. A shell may have gaps between its marks, so its centre is a mean and needn't be a level. Weight in a distant band can pull a mark far out, and the centre too.", "The U lowers the filled states of the shell that it acts on and raises the empty ones, so these figures depend on its size.", "The shares of the highest filled and the lowest empty state are means over any states that are degenerate with them. Those within 0.3 eV can differ, since a flatter band nearby can outweigh that state.", "The rest of the states lies in shells that aren't named, such as most elements' outer s, or in no orbital, as between the atoms. Most metals' empty p shells aren't projected on, so their neighbours' counts and shares take in part of that weight.", "The empty d shell of Cs isn't projected on, so the other atoms' shares take in part of that weight.", "These states are calculated without spin–orbit coupling, which would split Bi 6p and Cs 5p.", "The remaining notes are on the crystal's structure and ground state.", "In our tests on five chlorides and bromides, the gap in r²SCAN with a U was up to 1.5 eV too narrow.", "With spin–orbit coupling a gap in r²SCAN+U+rVV10 is usually too narrow, so it needn't be nearer the real one than the gap without.", "r²SCAN+U+rVV10 can choose the wrong magnetic order, or give one to a crystal that really has none."], "caution": "The crystal's structure or ground state is in some doubt; see the notes after the results.", "values": {"filled_shells": {"Cs 5p": {"electrons_per_atom": 6.0, "centre_eV": -8.08, "lower_mark_eV": -8.1, "upper_mark_eV": -7.8}, "Bi 6s": {"electrons_per_atom": 2.0, "centre_eV": -10.47, "lower_mark_eV": -14.4, "upper_mark_eV": -2.9}, "Bi 6p": {"electrons_per_atom": 1.8, "centre_eV": null, "lower_mark_eV": null, "upper_mark_eV": -4.3}, "V 3d": {"electrons_per_atom": 3.6, "centre_eV": -0.9, "lower_mark_eV": -4.1, "upper_mark_eV": 0.0}, "Cl 3p": {"electrons_per_atom": 5.5, "centre_eV": -3.54, "lower_mark_eV": -5.1, "upper_mark_eV": -2.5}}, "shares_within_0.3_eV_of_the_valence_band_top_percent": {"V 3d": 86, "Cl 3p": 12, "Bi 6p": 1, "the rest": 1}, "shares_within_0.3_eV_of_the_conduction_band_bottom_percent": {"Bi 6p": 62, "Cl 3p": 21, "V 3d": 6, "the rest": 11}, "shares_of_the_highest_filled_state_percent": {"V 3d": 80, "Cl 3p": 18, "Bi 6s": 1, "the rest": 1}, "shares_of_the_lowest_empty_state_percent": {"Bi 6p": 62, "Cl 3p": 22, "the rest": 16}, "other_spins_edge_below_the_valence_band_top_eV": 1.92, "other_spins_edge_above_the_conduction_band_bottom_eV": 0.04, "top_and_bottom_have_opposite_spins": false}, "structure": {"cell": {"a": 6.754, "c": 7.691}, "sites": [["Cs", "1a", 0, 0, 0], ["Bi", "1d", "1/3", "2/3", 0.5], ["V", "1f", "2/3", "1/3", 0.5], ["Cl", "6l", 0.3788, 0.0239, 0.3069]], "relaxed_in": "r²SCAN+U+rVV10 (U = 1 eV on V)", "starting_structure": "a calculated one from the Alexandria database"}, "ground_state": {"method": "r²SCAN+U+rVV10", "program": "our DFT code", "energy_above_hull_meV_per_atom": 50, "magnetic_order": "ferromagnetic", "kind_of_order_is_decided_in_this_method": false}, "notes_on_the_results": {"notes": ["Part of Bi 6p lies far down, among the s bands, which pull its lower mark down to −15.8 eV, and can pull its centre too, which comes out at −6.37 eV, so neither is given as a value.", "The highest energy at which Cs 5p holds most of the states is −8.00 eV, and the next band begins 2.65 eV above that.", "The remaining notes are on the crystal's structure and ground state.", "The magnetic order is undecided, since the lowest states are too close to rank with confidence.", "The gap depends on the order: in r²SCAN+U+rVV10 and on the same k-points, another state, with opposed spins and no net moment, has a gap that is 0.09 eV wider."]}, "run_times": {"this_property": ["Our DFT code, r²SCAN+U+rVV10 single point with density of states (9 atoms, 100 k-points, 800-point k-mesh for the density of states, spin-polarised): 78 s on 16 vCPUs (Intel Xeon)."]}}